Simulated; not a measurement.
{"series": "Responses to fields and strains: HfO2 with n La on cation sites and n Ta on cation sites, in a cell of 32 formula units, stress-free", "what_changes": "the number n", "about": "These values are gathered from the members' own records, and the series may have further members that aren't given here. A pair of members is compared in the methods that have both. The methods disagree on it if two put it in opposite orders, each by more than any stated margin, and it's otherwise too close to tell if one is within that margin. Signs are counted likewise. A percentage is null where the mean size is within the margin. Agreement between methods doesn't show that they're right.", "quantities": [{"quantity": "the polar phase's mean static permittivity", "methods_and_checks": ["DFT, for one domain at 0 K, from structures that the learned potential PET-MAD proposed. Each functional has its own relaxations. Against measurements, the static permittivity of stress-free cells in r²SCAN+rVV10 had errors of −31 to +145% (8 values) in HfO2 and its alloys and −11 to +27% (6 values) in ZrO2 and its alloys."], "members": [{"member": "n = 0 (Hf32O64)", "r²SCAN+rVV10": 20.9, "r²SCAN": 21.6, "PBEsol": 22.3, "LDA": 21.1, "HSE06": 20.8}, {"member": "n = 1 (Hf30LaTaO64)", "r²SCAN+rVV10": 21.9, "r²SCAN": 22.7, "PBEsol": 23.2, "LDA": 21.9, "HSE06": 21.8}, {"member": "n = 2 (Hf28La2Ta2O64)", "r²SCAN+rVV10": 22.8, "r²SCAN": 23.7, "PBEsol": 24.2, "LDA": 22.8, "HSE06": 22.8}, {"member": "n = 4 (Hf24La4Ta4O64)", "note": "In r²SCAN+rVV10 and PBEsol the polar cell lies 32 to 33% of the way from the pure phase to the tetragonal phase, so its piezoelectric constants can be far from an undistorted one's.", "r²SCAN+rVV10": 31.5, "PBEsol": 32.4, "LDA": 25.4}], "agreement": {"margin": 0.3, "all methods": {"on_each_member's_sign": {"agree": 4, "disagree": 0}, "on_each_pair's_order": {"agree": 6, "disagree": 0}}, "PBEsol against r²SCAN+rVV10": {"on_each_member's_sign": {"agree": 4, "disagree": 0}, "on_each_pair's_order": {"agree": 6, "disagree": 0}, "mean_difference": 1.25, "mean_absolute_difference_as_percent_of_the_mean_size": 5.1, "mean_absolute_difference_in_changes_between_members_as_percent_of_their_mean_size": 4.9}, "LDA against r²SCAN+rVV10": {"on_each_member's_sign": {"agree": 4, "disagree": 0}, "on_each_pair's_order": {"agree": 6, "disagree": 0}, "mean_difference": -1.47, "mean_absolute_difference_as_percent_of_the_mean_size": 6.5, "mean_absolute_difference_in_changes_between_members_as_percent_of_their_mean_size": 57.8}, "r²SCAN against r²SCAN+rVV10": {"on_each_member's_sign": {"agree": 3, "disagree": 0}, "on_each_pair's_order": {"agree": 3, "disagree": 0}, "mean_difference": 0.8, "mean_absolute_difference_as_percent_of_the_mean_size": 3.7, "mean_absolute_difference_in_changes_between_members_as_percent_of_their_mean_size": 10.5}, "HSE06 against r²SCAN+rVV10": {"on_each_member's_sign": {"agree": 3, "disagree": 0}, "on_each_pair's_order": {"agree": 3, "disagree": 0}, "mean_difference": -0.0667, "mean_absolute_difference_as_percent_of_the_mean_size": 0.3, "mean_absolute_difference_in_changes_between_members_as_percent_of_their_mean_size": 5.3}}}, {"quantity": "the polar phase's e33, in C/m²", "methods_and_checks": ["DFT, for one domain at 0 K, from structures that the learned potential PET-MAD proposed. Each functional has its own relaxations. Signs are for an axis along the polarisation, as counted from the fluorite structure. This quantity wasn't checked against measurements in HfO2 or ZrO2."], "members": [{"member": "n = 0 (Hf32O64)", "r²SCAN+rVV10": -1.4, "r²SCAN": -1.27, "PBEsol": -1.34, "LDA": -1.47, "HSE06": -1.3}, {"member": "n = 1 (Hf30LaTaO64)", "r²SCAN+rVV10": -1.51, "r²SCAN": -1.39, "PBEsol": -1.43, "LDA": -1.58, "HSE06": -1.4}, {"member": "n = 2 (Hf28La2Ta2O64)", "r²SCAN+rVV10": -1.59, "r²SCAN": -1.46, "PBEsol": -1.49, "LDA": -1.64, "HSE06": -1.45}, {"member": "n = 4 (Hf24La4Ta4O64)", "note": "In r²SCAN+rVV10 and PBEsol the polar cell lies 32 to 33% of the way from the pure phase to the tetragonal phase, so its piezoelectric constants can be far from an undistorted one's.", "r²SCAN+rVV10": -2.71, "PBEsol": -2.41, "LDA": -2.29}], "agreement": {"margin": 0.015, "all methods": {"on_each_member's_sign": {"agree": 4, "disagree": 0}, "on_each_pair's_order": {"agree": 6, "disagree": 0}}, "PBEsol against r²SCAN+rVV10": {"on_each_member's_sign": {"agree": 4, "disagree": 0}, "on_each_pair's_order": {"agree": 6, "disagree": 0}, "mean_difference": 0.135, "mean_absolute_difference_as_percent_of_the_mean_size": 7.5, "mean_absolute_difference_in_changes_between_members_as_percent_of_their_mean_size": 18.5}, "LDA against r²SCAN+rVV10": {"on_each_member's_sign": {"agree": 4, "disagree": 0}, "on_each_pair's_order": {"agree": 6, "disagree": 0}, "mean_difference": 0.0575, "mean_absolute_difference_as_percent_of_the_mean_size": 8.5, "mean_absolute_difference_in_changes_between_members_as_percent_of_their_mean_size": 37.2}, "r²SCAN against r²SCAN+rVV10": {"on_each_member's_sign": {"agree": 3, "disagree": 0}, "on_each_pair's_order": {"agree": 3, "disagree": 0}, "mean_difference": 0.127, "mean_absolute_difference_as_percent_of_the_mean_size": 8.4, "mean_absolute_difference_in_changes_between_members_as_percent_of_their_mean_size": 5.3}, "HSE06 against r²SCAN+rVV10": {"on_each_member's_sign": {"agree": 3, "disagree": 0}, "on_each_pair's_order": {"agree": 3, "disagree": 0}, "mean_difference": 0.117, "mean_absolute_difference_as_percent_of_the_mean_size": 7.8, "mean_absolute_difference_in_changes_between_members_as_percent_of_their_mean_size": 21.1}}}, {"quantity": "the polar phase's d33 with its plane clamped, in pm/V", "methods_and_checks": ["DFT, for one domain at 0 K, from structures that the learned potential PET-MAD proposed. Each functional has its own relaxations. Signs are for an axis along the polarisation, as counted from the fluorite structure. This quantity wasn't checked against measurements in HfO2 or ZrO2."], "members": [{"member": "n = 0 (Hf32O64)", "r²SCAN+rVV10": -3.42, "r²SCAN": -3.1, "PBEsol": -3.42, "LDA": -3.64, "HSE06": -3.11}, {"member": "n = 1 (Hf30LaTaO64)", "r²SCAN+rVV10": -3.89, "r²SCAN": -3.54, "PBEsol": -3.84, "LDA": -4.1, "HSE06": -3.52}, {"member": "n = 2 (Hf28La2Ta2O64)", "r²SCAN+rVV10": -4.27, "r²SCAN": -3.88, "PBEsol": -4.15, "LDA": -4.43, "HSE06": -3.78}, {"member": "n = 4 (Hf24La4Ta4O64)", "note": "In r²SCAN+rVV10 and PBEsol the polar cell lies 32 to 33% of the way from the pure phase to the tetragonal phase, so its piezoelectric constants can be far from an undistorted one's. The polar phase's softest strain has a modulus of 32 GPa in r²SCAN+rVV10, 30 GPa in PBEsol and 77 GPa in LDA, so the constants d that involve it are uncertain.", "r²SCAN+rVV10": -10.67, "PBEsol": -9.81, "LDA": -7.1}], "agreement": {"margin": 0.05, "all methods": {"on_each_member's_sign": {"agree": 4, "disagree": 0}, "on_each_pair's_order": {"agree": 6, "disagree": 0}}, "PBEsol against r²SCAN+rVV10": {"on_each_member's_sign": {"agree": 4, "disagree": 0}, "on_each_pair's_order": {"agree": 6, "disagree": 0}, "mean_difference": 0.257, "mean_absolute_difference_as_percent_of_the_mean_size": 4.6, "mean_absolute_difference_in_changes_between_members_as_percent_of_their_mean_size": 12.0}, "LDA against r²SCAN+rVV10": {"on_each_member's_sign": {"agree": 4, "disagree": 0}, "on_each_pair's_order": {"agree": 6, "disagree": 0}, "mean_difference": 0.745, "mean_absolute_difference_as_percent_of_the_mean_size": 18.7, "mean_absolute_difference_in_changes_between_members_as_percent_of_their_mean_size": 51.6}, "r²SCAN against r²SCAN+rVV10": {"on_each_member's_sign": {"agree": 3, "disagree": 0}, "on_each_pair's_order": {"agree": 3, "disagree": 0}, "mean_difference": 0.353, "mean_absolute_difference_as_percent_of_the_mean_size": 9.2, "mean_absolute_difference_in_changes_between_members_as_percent_of_their_mean_size": 8.2}, "HSE06 against r²SCAN+rVV10": {"on_each_member's_sign": {"agree": 3, "disagree": 0}, "on_each_pair's_order": {"agree": 3, "disagree": 0}, "mean_difference": 0.39, "mean_absolute_difference_as_percent_of_the_mean_size": 10.1, "mean_absolute_difference_in_changes_between_members_as_percent_of_their_mean_size": 21.2}}}, {"quantity": "the tetragonal phase's mean static permittivity", "methods_and_checks": ["DFT, for one domain at 0 K, from structures that the learned potential PET-MAD proposed. Each functional has its own relaxations. Against measurements, the static permittivity of stress-free cells in r²SCAN+rVV10 had errors of −31 to +145% (8 values) in HfO2 and its alloys and −11 to +27% (6 values) in ZrO2 and its alloys."], "members": [{"member": "n = 0 (Hf32O64)", "r²SCAN+rVV10": 79.6, "r²SCAN": 122.1, "PBEsol": 85.4, "LDA": 56.2, "HSE06": 81.3}, {"member": "n = 1 (Hf30LaTaO64)", "note": "In every method the tetragonal cell has distorted with the cell's own period, and only 43 to 53% of the Hf and Zr that could have eight bonds keep them. That can halve its permittivity.", "r²SCAN+rVV10": 44.6, "r²SCAN": 60.9, "PBEsol": 48.9, "LDA": 32.9, "HSE06": 48.5}, {"member": "n = 2 (Hf28La2Ta2O64)", "note": "In every method the tetragonal cell has distorted with the cell's own period, and only 32 to 50% of the Hf and Zr that could have eight bonds keep them. That can halve its permittivity.", "r²SCAN+rVV10": 34.8, "r²SCAN": 34.0, "PBEsol": 35.4, "LDA": 40.1, "HSE06": 32.4}, {"member": "n = 4 (Hf24La4Ta4O64)", "note": "In every method the tetragonal cell has distorted with the cell's own period, and only 33 to 42% of the Hf and Zr that could have eight bonds keep them. That can halve its permittivity.", "r²SCAN+rVV10": 34.6, "r²SCAN": 40.9, "PBEsol": 35.6, "LDA": 33.3, "HSE06": 35.4}], "agreement": {"margin": 0.6, "all methods": {"on_each_member's_sign": {"agree": 4, "disagree": 0}, "on_each_pair's_order": {"agree": 3, "disagree": 2, "too_close_to_tell": 1}}, "r²SCAN against r²SCAN+rVV10": {"on_each_member's_sign": {"agree": 4, "disagree": 0}, "on_each_pair's_order": {"agree": 5, "disagree": 0, "too_close_to_tell": 1}, "mean_difference": 16.1, "mean_absolute_difference_as_percent_of_the_mean_size": 34.0, "mean_absolute_difference_in_changes_between_members_as_percent_of_their_mean_size": 96.6}, "PBEsol against r²SCAN+rVV10": {"on_each_member's_sign": {"agree": 4, "disagree": 0}, "on_each_pair's_order": {"agree": 5, "disagree": 0, "too_close_to_tell": 1}, "mean_difference": 2.93, "mean_absolute_difference_as_percent_of_the_mean_size": 6.0, "mean_absolute_difference_in_changes_between_members_as_percent_of_their_mean_size": 13.1}, "LDA against r²SCAN+rVV10": {"on_each_member's_sign": {"agree": 4, "disagree": 0}, "on_each_pair's_order": {"agree": 3, "disagree": 1, "too_close_to_tell": 2}, "mean_difference": -7.77, "mean_absolute_difference_as_percent_of_the_mean_size": 21.5, "mean_absolute_difference_in_changes_between_members_as_percent_of_their_mean_size": 66.6}, "HSE06 against r²SCAN+rVV10": {"on_each_member's_sign": {"agree": 4, "disagree": 0}, "on_each_pair's_order": {"agree": 5, "disagree": 0, "too_close_to_tell": 1}, "mean_difference": 1.0, "mean_absolute_difference_as_percent_of_the_mean_size": 4.5, "mean_absolute_difference_in_changes_between_members_as_percent_of_their_mean_size": 13.7}}}, {"quantity": "the monoclinic phase's mean static permittivity", "methods_and_checks": ["DFT, for one domain at 0 K, from structures that the learned potential PET-MAD proposed. Each functional has its own relaxations. Against measurements, the static permittivity of stress-free cells in r²SCAN+rVV10 had errors of −31 to +145% (8 values) in HfO2 and its alloys and −11 to +27% (6 values) in ZrO2 and its alloys."], "members": [{"member": "n = 0 (Hf32O64)", "r²SCAN+rVV10": 17.3, "r²SCAN": 17.6, "PBEsol": 18.2, "LDA": 17.5, "HSE06": 17.0}, {"member": "n = 1 (Hf30LaTaO64)", "r²SCAN+rVV10": 18.0, "r²SCAN": 18.4, "PBEsol": 18.9, "LDA": 18.1, "HSE06": 17.7}, {"member": "n = 2 (Hf28La2Ta2O64)", "r²SCAN+rVV10": 18.9, "r²SCAN": 19.5, "PBEsol": 19.8, "LDA": 18.8, "HSE06": 18.8}, {"member": "n = 4 (Hf24La4Ta4O64)", "r²SCAN+rVV10": 20.2, "r²SCAN": 21.0, "PBEsol": 21.1, "LDA": 20.0, "HSE06": 20.6}], "agreement": {"margin": 0.2, "all methods": {"on_each_member's_sign": {"agree": 4, "disagree": 0}, "on_each_pair's_order": {"agree": 6, "disagree": 0}}, "r²SCAN against r²SCAN+rVV10": {"on_each_member's_sign": {"agree": 4, "disagree": 0}, "on_each_pair's_order": {"agree": 6, "disagree": 0}, "mean_difference": 0.525, "mean_absolute_difference_as_percent_of_the_mean_size": 2.8, "mean_absolute_difference_in_changes_between_members_as_percent_of_their_mean_size": 17.7}, "PBEsol against r²SCAN+rVV10": {"on_each_member's_sign": {"agree": 4, "disagree": 0}, "on_each_pair's_order": {"agree": 6, "disagree": 0}, "mean_difference": 0.9, "mean_absolute_difference_as_percent_of_the_mean_size": 4.8, "mean_absolute_difference_in_changes_between_members_as_percent_of_their_mean_size": 0.0}, "LDA against r²SCAN+rVV10": {"on_each_member's_sign": {"agree": 4, "disagree": 0}, "on_each_pair's_order": {"agree": 6, "disagree": 0}, "mean_difference": 0.0, "mean_absolute_difference_as_percent_of_the_mean_size": 0.8, "mean_absolute_difference_in_changes_between_members_as_percent_of_their_mean_size": 14.6}, "HSE06 against r²SCAN+rVV10": {"on_each_member's_sign": {"agree": 4, "disagree": 0}, "on_each_pair's_order": {"agree": 6, "disagree": 0}, "mean_difference": -0.075, "mean_absolute_difference_as_percent_of_the_mean_size": 1.5, "mean_absolute_difference_in_changes_between_members_as_percent_of_their_mean_size": 24.0}}}]}